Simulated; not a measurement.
{"formula": "Sr2LaZn6", "space_group": "P6/mmm", "property": "orbital make-up of the electronic states", "method": {"name": "r²SCAN, with Löwdin's projections of the states", "program": "our DFT code", "known_error": "In our tests on 61 crystals, our DFT code and VASP agreed within 0.05 eV on a centre and 1 point on a share nine times in ten, but another choice of orbitals often changes a share by 10 to 60% of itself, and typically moves a centre by 0.1 eV, or by 0.3 for an early metal's d and 0.7 for a metal's p."}, "notes": ["Our DFT code projects the states on free atoms' orbitals, made orthogonal by Löwdin's method, and our own script averages over energy, so counts and shares are approximate.", "A shell's centre is the mean energy of the middle 80% of its filled states, over all its element's atoms, and its marks are the means around their 10% and 90% points. Its count includes its share of the bonds, so a formally empty shell has one too.", "In our tests against measurement (in arXiv:1505.05245 and arXiv:2007.11150), r²SCAN put the d states of Zn and Cd 1.6 to 3.2 eV too high.", "Energies are from the Fermi level, and states are counted down to −12 eV, or −17 for La 5d and Zn 3d. A shell may have gaps between its marks, so its centre is a mean and needn't be a level. Weight in a distant band can pull a mark far out, and the centre too.", "Densities of states are of both spins, and are converged to about 5%, except beside narrow peaks and in dips. Those at the Fermi level are averaged over about 0.1 eV, so beside a steep edge they take in its tail.", "The empty d shell of Sr is projected on for the shares, and not for the counts.", "The d shells of Sr and La are wide enough to take in part of the neighbours' states, so their weight in the filled states and at the Fermi level can be too high.", "The f shell of La is empty in the free atom, so its count is mixed in from other states, and its weight in the filled states and at the Fermi level depends much on the projection."], "caution": "Some of these results are doubtful; see the notes after them.", "structure": {"cell": {"a": 7.817, "c": 4.125}, "sites": [["Sr", "2c", "1/3", "2/3", 0], ["La", "1a", 0, 0, 0], ["Zn", "6k", 0.3328, 0, 0.5]], "relaxed_in": "r²SCAN", "starting_structure": "a calculated one from the Alexandria database"}, "values": {"filled_shells": {"La 5d": {"electrons_per_atom": 2.8, "centre_eV": -1.73, "lower_mark_eV": -5.3, "upper_mark_eV": -0.2}, "La 4f": {"electrons_per_atom": 0.2, "centre_eV": -1.07, "lower_mark_eV": -4.4, "upper_mark_eV": -0.1}, "Zn 3d": {"electrons_per_atom": 10.0, "centre_eV": -7.33, "lower_mark_eV": -7.7, "upper_mark_eV": -7.0}}, "states_at_the_fermi_level_per_eV_per_atom": 0.83, "mean_states_per_eV_per_atom_in_ranges_from_the_fermi_level": {"−1.5 to 0 eV": 0.53, "−0.3 to 0 eV": 0.74, "0 to 0.3 eV": 0.94, "0 to 1.5 eV": 0.68}, "shares_at_the_fermi_level_percent": {"Sr 4d": 28, "La 5d": 23, "La 4f": 2, "Zn 3d": 1, "the rest": 46}, "states_at_the_fermi_level_per_eV_per_atom_of_its_element": {"Sr 4d": 1.04, "La 5d": 1.72, "La 4f": 0.17, "Zn 3d": 0.008}}, "ground_state": {"method": "r²SCAN", "program": "our DFT code", "energy_above_hull_meV_per_atom": 21, "magnetic_order": "none"}, "notes_on_the_results": {"notes": ["Within 1.5 eV of the Fermi level the density of states, per eV and atom and averaged over about 0.1 eV, is highest (0.96) at +0.20 eV. Within 1.5 eV of the Fermi level it is lowest (0.30) at the lower end of that range.", "The rest of the states lies in shells that aren't named, such as most elements' outer s, or in no orbital, as between the atoms. At the Fermi level it is so large that the named shells are a poor description. Most metals' empty p shells aren't projected on, so their neighbours' counts and shares take in part of that weight."]}, "run_times": {"this_property": ["Our DFT code, r²SCAN single point with density of states, 2 runs (9 atoms, 324 k-points, 1,600-point k-mesh for the density of states): 16 to 17 s each on 16 vCPUs (AMD EPYC).", "Of these, the runs added for the analysis of the shells (methods run: r²SCAN) used 4.3 vCPU-minutes.", "Of these, the runs added for the analysis of the Fermi level (methods run: r²SCAN) used 4.5 vCPU-minutes.", "A calculation may also rest on runs that weren't added for it."]}}